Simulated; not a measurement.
{"formula": "GaOF", "space_group": "Pmmn", "property": "Bader charges", "method": {"name": "r²SCAN+rVV10, with Bader's analysis of the density", "program": "our DFT code", "known_error": "In our tests on over 100 crystals, our DFT code's and VASP's mean charges of an element differed by 0.01 e in the median, and by about 0.3 e at most, in perchlorates, where our DFT code's match a calculation with all the electrons."}, "notes": ["A Bader charge is not an oxidation state: in a salt it's usually smaller, and in an alloy it also counts how the atoms share the space.", "Our own script averages the atoms' charges, and gives any maximum of the density on a bond between two like atoms of a non-metal or metalloid to those atoms.", "The remaining notes are on the crystal's structure and ground state.", "The gap in r²SCAN+rVV10 is typically 20 to 30% too narrow, by our tests."], "caution": "The crystal's structure or ground state is in some doubt; see the notes after the results.", "values": {"mean_charges_e": {"Ga": 2.08, "O": -1.33, "F": -0.75}, "mean_basin_volumes_Å3": {"Ga": 6.9, "O": 11.7, "F": 13.2}}, "structure": {"origin_choice": 2, "cell": {"a": 2.99, "b": 3.767, "c": 5.652}, "sites": [["Ga", "2a", 0.25, 0.25, 0.1579], ["O", "2b", 0.25, 0.75, 0.0873], ["F", "2b", 0.25, 0.75, 0.6277]], "relaxed_in": "r²SCAN+rVV10", "starting_structure": "a calculated one from the Open Quantum Materials Database"}, "ground_state": {"method": "r²SCAN+rVV10", "program": "our DFT code", "energy_above_hull_meV_per_atom": 64, "magnetic_order": "none"}, "notes_on_the_results": {"notes": ["The remaining notes are on the crystal's structure and ground state.", "Another structure of this formula, one from OQMD in space group P4_12_12, lies 48 meV per atom below the crystal."]}, "run_times": {"this_property": ["Our DFT code, r²SCAN+rVV10 single point with Bader charges (6 atoms, 600 k-points): 20 s on 4 vCPUs (Intel Xeon)."]}}